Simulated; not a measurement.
{"formula": "Pd3In", "space_group": "I4/mmm", "property": "lattice thermal conductivity", "of": {"temperature_K": 300}, "method": {"name": "the phonons' Boltzmann equation with three-phonon, four-phonon and isotope scattering but none by electrons, and wave-like tunnelling between branches, on forces from r²SCAN", "program": "The DFT code, phono3py 4.13 and FourPhonon 1.3, with our own scripts for the force constants", "known_error": "In our test on six metals, against the lattice's part in published calculations that have the electrons' scattering, three came within 15% and three were about 2 to 4 times too high, and four carbides and nitrides that we checked for their high values were 4 to 9 times too high."}, "notes": ["The conductivity is a mean over directions, for the perfect lattice as it is at 0 K, whether or not that survives to this temperature.", "The force constants were fitted to the forces in 90 randomly displaced supercells, without the long-range forces of Born charges, which need a gap.", "In r²SCAN the crystal has no gap, or one of under 0.1 eV. Heat that electrons carry, which is most of a good metal's, is left out, and so is their scattering of phonons. In our test, InAs, InSb and black phosphorus, whose calculated gaps are under 0.1 eV, came within 13% of their measured conductivities. Cu, TiC and θ-TaN came within 15% of the lattice's part in published calculations that have that scattering, but W was 4 times as high. Al was about 2 to 3.5 times as high as published even without it.", "The strongest bonds set the cubic forces' share, which says little of a loosely held atom.", "The carriers' medians are weighted by the heat that each mode carries, and that of the free path needn't be the product of the other two. These medians follow whichever modes still carry the heat, so more scattering can raise them.", "Branches are counted from the lowest at each wavevector.", "The phonons' mesh has 1,350 wavevectors, and a listed mode's share of the heat is that of all its equivalent wavevectors together. The modes nearest Γ also stand for the longer waves that the mesh misses, so their shares, and those of the lowest frequencies, depend on the mesh.", "Tunnelling between branches is in the conductivity, and is left out of the shares of the heat and of the medians. Tunnelling isn't calculated again for any figure in grains, with one isotope or without four-phonon scattering.", "The grains' walls are taken to scatter every phonon.", "The heat capacity and the diffusivity too are the vibrations' alone.", "The supercells' electrons are smeared by 0.2 eV, which weakens any anomaly that comes from the Fermi surface.", "Wavevectors q are in the reciprocal axes of the conventional cell."], "values": {"conductivity_W_per_m_K": 5.5, "conductivity_by_axis_W_per_m_K": {"a": 5.3, "b": 5.3, "c": 6.0}, "isotopically_pure_conductivity_W_per_m_K": 5.6, "conductivity_in_100_nm_grains_W_per_m_K": 4.6, "lattice_thermal_diffusivity_mm2_per_s": 2.2, "isochoric_heat_capacity_MJ_per_m3_K": 2.5, "heat_carriers": {"median_free_path_nm": 6.9, "median_speed_km_per_s": 2.0, "median_lifetime_ps": 3.2, "percent_of_heat_capacity_that_carries_half_the_heat": 5.3}, "frequency_below_which_heat_is_carried_cm-1": {"50%": 82, "90%": 148}, "percent_of_heat_by_frequency_cm-1": {"0 to 20": 5, "20 to 40": 17, "40 to 60": 15, "60 to 80": 11, "80 to 100": 11, "100 to 120": 13, "120 to 140": 13, "140 to 160": 10, "160 to 180": 4, "over 180": 1}, "percent_of_heat_by_branch": {"1": 12, "2": 12, "3": 23, "4": 5, "5": 5, "6": 3, "7 to 24": 40}, "modes_that_carry_the_most_heat": [{"branch": 3, "at": "q = (1/15, 0, 0)", "equivalent_wavevectors": 4, "frequency_cm-1": 23, "speed_km_per_s": 4.3, "lifetime_ps": 66, "percent_of_heat": 3.8}, {"branch": 3, "at": "q = (0, 0, 1/3)", "equivalent_wavevectors": 2, "frequency_cm-1": 30, "speed_km_per_s": 4.1, "lifetime_ps": 62, "percent_of_heat": 2.4}, {"branch": 3, "at": "q = (1/15, 0, 1/3)", "equivalent_wavevectors": 8, "frequency_cm-1": 42, "speed_km_per_s": 4.5, "lifetime_ps": 17, "percent_of_heat": 2.4}, {"branch": 3, "at": "q = (1/15, 1/15, 0)", "equivalent_wavevectors": 4, "frequency_cm-1": 34, "speed_km_per_s": 4.3, "lifetime_ps": 32, "percent_of_heat": 1.7}, {"branch": 3, "at": "q = (2/15, 1/15, 0)", "equivalent_wavevectors": 8, "frequency_cm-1": 52, "speed_km_per_s": 4.1, "lifetime_ps": 16, "percent_of_heat": 1.3}, {"branch": 3, "at": "q = (2/15, 0, 0)", "equivalent_wavevectors": 4, "frequency_cm-1": 46, "speed_km_per_s": 4.1, "lifetime_ps": 29, "percent_of_heat": 1.3}, {"branch": 3, "at": "q = (1/15, 1/15, 1/3)", "equivalent_wavevectors": 8, "frequency_cm-1": 50, "speed_km_per_s": 4.6, "lifetime_ps": 9.4, "percent_of_heat": 1.2}, {"branch": 2, "at": "q = (1/15, 0, 0)", "equivalent_wavevectors": 4, "frequency_cm-1": 14, "speed_km_per_s": 2.6, "lifetime_ps": 49, "percent_of_heat": 1.1}], "heat_capacity_weighted_anharmonic_linewidth_percent_of_frequency": 2.3, "cubic_forces_at_classical_thermal_displacements_percent_of_harmonic": 19, "four_phonon_percent_of_heat_carrying_phonons_scattering": 12, "tunnelling_percent_of_conductivity": 12}, "structure": {"cell": {"a": 4.08, "c": 15.349}, "sites": [["Pd", "4c", 0, 0.5, 0], ["Pd", "4d", 0, 0.5, 0.25], ["Pd", "4e", 0, 0, 0.1261], ["In", "4e", 0, 0, 0.375]], "relaxed_in": "r²SCAN", "starting_structure": "a calculated one from the Materials Project"}, "ground_state": {"method": "r²SCAN", "program": "dft", "energy_above_hull_meV_per_atom": 0, "magnetic_order": "none"}, "notes_on_the_results": {"notes": ["The conductivity would be 14% higher without four-phonon scattering, and 4% lower in the relaxation-time approximation.", "Our own correction for the longest sound waves, which phono3py's mesh samples poorly, gives 6% of the conductivity.", "A separate calculation of its harmonic spectrum, by frozen waves, found no imaginary mode at its own wavevectors."]}, "run_times": {"this_property": ["Drawing of randomly displaced supercells: 1 s on 4 vCPUs (AMD EPYC).", "r²SCAN single point, 94 runs: from 15 s (24 atoms, 45 k-points) to 4.9 min (40 atoms, 80 k-points) on 16 vCPUs, summing to 85 min.", "phono3py and FourPhonon, phonon Boltzmann transport with three-phonon scattering and randomly sampled four-phonon processes, after a fit of force constants to given forces (8 atoms, 1,350 three-phonon q-points): 4.3 min on 16 vCPUs (AMD EPYC).", "Together these used 24 vCPU-hours."]}}